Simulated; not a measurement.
{"material": "amorphous Al₂Ti₂O₇ on GaN", "family": "amorphous insulators on GaN and silicon carbide", "design": {"channel": "GaN", "host": "Ti", "guest": "Al", "share": 0.5, "nitrogen": 0}, "what": "one periodic stack of amorphous Al₂Ti₂O₇ and GaN(0001), with two interfaces", "formula": "Al22Ga120Ti22H18N120O86", "method": "Quenched from the melt with the learned potential PET-MAD, and partly relaxed in r²SCAN with the channel's inner planes held. The barriers use this stack's line-up, HSE06 edges for the channel, and dielectric-dependent PBE0 edges for the vibrating glass. The channel is two mirrored halves, whose backs are capped with hydrogen and face each other across a gap.", "check_against_measurements": {"summary": "Barriers for holes were compared with 18 photoemission values from three groups, mostly of simple oxides on GaN. A change of insulator within one group's values was 0.63 eV off, against 1.03 eV for predicting no change, but among the metal oxides alone it was hardly better than predicting no change. Barriers for electrons failed the same check (1.6 eV off, no better than no change), and oxynitrides, the interface's own dipole and the other properties are unchecked.", "properties": {"barrier for holes": {"bar": "missed, with an error in a change of 0.63 eV, where 0.5 was allowed and predicting no change gives 1.03", "least_change_taken_as_resolved": "0.65 eV"}}, "failed": {"barrier for electrons": "an error in a change of 1.63 eV, against a bar of 0.50 and 1.60 for predicting no change"}}, "known_limit": "Against 12 measured cases on GaN and SiC, ten of this method's conduction edges were within about 0.8 eV, as often high as low. MgO's was about 3 eV too low, and that of an oxide of Al and Ti 1.5 eV too high. So a change in the barrier for electrons between insulators was no better than predicting none.", "caveats": ["By our own rule, a cell is partly crystallised if its cations' strongest Bragg peak is over half a perfect crystal's. Glassy ones have 0.15 to 0.4 of it, and some lie between.", "The hybrid's gaps of these glasses can miss those of real films by about 2 eV either way. Silica's is 9.9 eV against a measured 8.9 (Afanas'ev and Stesmans, 2000), and MgO's barriers on GaN are 2.3 eV for holes and 0.1 for electrons, against a measured 1.2 and 2.8 (Supardan and colleagues, 2019)."], "why_null": "On GaN, this method put the conduction edge about 3 eV too low for MgO, and 1.5 eV too high for an oxide of Al and Ti, so it gives no barrier for electrons for insulators like those.", "against_photoemission": "This very pair wasn't compared. In the check's Al₀.₆₄Ti₀.₃₆O₁.₆₈ on GaN, the insulator's conduction edge over the channel's valence edge is 1.55 eV above one group's measured value, and the barrier for holes is 0.66 eV above one group's measured value. This design may miss by another amount.", "quench_ps": 13.8, "partly_crystallised": false, "strongest_bragg_peak_of_the_cations": 0.314, "barriers_ev": {"electrons": null, "holes": 1.273}, "r2scan_gap_at_one_k_point_ev": 2.145, "largest_force_left_ev_angstrom": 0.086, "structure_from_learned_potential": {"lattice_angstrom": [[9.567, 5.524, 0.0], [-9.567, 5.524, 0.0], [0.0, 0.0, 45.975]], "sites_fractional": [["Ga", 0.998, 0.4938, 0.6083], ["Ga", 0.163, 0.8269, 0.6084], ["Ga", 0.998, 0.993, 0.6102], ["Ga", 0.1564, 0.32, 0.6096], ["Ga", 0.3334, 0.6649, 0.608], ["Ga", 0.3295, 0.1649, 0.6116], ["Ga", 0.4963, 0.4967, 0.6104], ["Ga", 0.6595, 0.8332, 0.6127], ["Ga", 0.496, 0.0019, 0.6092], ["Ga", 0.6622, 0.3303, 0.6105], ["Ga", 0.8273, 0.6624, 0.6084], ["Ga", 0.8233, 0.1646, 0.6109], ["N", 0.1652, 0.6616, 0.5951], ["N", 0.3262, 0.9966, 0.5963], ["N", 0.1606, 0.1585, 0.5952], ["N", 0.3268, 0.4917, 0.5973], ["N", 0.4976, 0.8347, 0.5959], ["N", 0.4967, 0.3318, 0.5964], ["N", 0.6619, 0.6678, 0.5965], ["N", 0.8295, 0.9971, 0.5989], ["N", 0.6628, 0.1669, 0.595], ["N", 0.8317, 0.497, 0.5964], ["N", 0.9953, 0.8269, 0.5956], ["N", 0.9936, 0.3261, 0.5954], ["Ga", 0.1665, 0.666, 0.5531], ["Ga", 0.3327, 0.0003, 0.5539], ["Ga", 0.1663, 0.1655, 0.5536], ["Ga", 0.3325, 0.4981, 0.554], ["Ga", 0.5006, 0.8343, 0.5537], ["Ga", 0.4995, 0.3329, 0.5541], ["Ga", 0.6658, 0.6674, 0.554], ["Ga", 0.8328, 0.9997, 0.5549], ["Ga", 0.6668, 0.1673, 0.5534], ["Ga", 0.8329, 0.4991, 0.5537], ["Ga", 0.9996, 0.833, 0.5533], ["Ga", 0.9991, 0.3319, 0.5535], ["N", 0.0, 0.5, 0.5399], ["N", 0.1667, 0.8333, 0.5399], ["N", 0.0, 0.0, 0.5399], ["N", 0.1667, 0.3333, 0.5399], ["N", 0.3333, 0.6667, 0.5399], ["N", 0.3333, 0.1667, 0.5399], ["N", 0.5, 0.5, 0.5399], ["N", 0.6667, 0.8333, 0.5399], ["N", 0.5, 0.0, 0.5399], ["N", 0.6667, 0.3333, 0.5399], ["N", 0.8333, 0.6667, 0.5399], ["N", 0.8333, 0.1667, 0.5399], ["Ga", 0.0, 0.5, 0.4973], ["Ga", 0.1667, 0.8333, 0.4973], ["Ga", 0.0, 0.0, 0.4973], ["Ga", 0.1667, 0.3333, 0.4973], ["Ga", 0.3333, 0.6667, 0.4973], ["Ga", 0.3333, 0.1667, 0.4973], ["Ga", 0.5, 0.5, 0.4973], ["Ga", 0.6667, 0.8333, 0.4973], ["Ga", 0.5, 0.0, 0.4973], ["Ga", 0.6667, 0.3333, 0.4973], ["Ga", 0.8333, 0.6667, 0.4973], ["Ga", 0.8333, 0.1667, 0.4973], ["N", 0.1667, 0.6667, 0.4834], ["N", 0.3333, 1.0, 0.4834], ["N", 0.1667, 0.1667, 0.4834], ["N", 0.3333, 0.5, 0.4834], ["N", 0.5, 0.8333, 0.4834], ["N", 0.5, 0.3333, 0.4834], ["N", 0.6667, 0.6667, 0.4834], ["N", 0.8333, 1.0, 0.4834], ["N", 0.6667, 0.1667, 0.4834], ["N", 0.8333, 0.5, 0.4834], ["N", 0.0, 0.8333, 0.4834], ["N", 1.0, 0.3333, 0.4834], ["Ga", 0.1667, 0.6667, 0.4408], ["Ga", 0.3333, 1.0, 0.4408], ["Ga", 0.1667, 0.1667, 0.4408], ["Ga", 0.3333, 0.5, 0.4408], ["Ga", 0.5, 0.8333, 0.4408], ["Ga", 0.5, 0.3333, 0.4408], ["Ga", 0.6667, 0.6667, 0.4408], ["Ga", 0.8333, 1.0, 0.4408], ["Ga", 0.6667, 0.1667, 0.4408], ["Ga", 0.8333, 0.5, 0.4408], ["Ga", 0.0, 0.8333, 0.4408], ["Ga", 1.0, 0.3333, 0.4408], ["N", 0.0, 0.5, 0.4269], ["N", 0.1667, 0.8333, 0.4269], ["N", 0.0, 0.0, 0.4269], ["N", 0.1667, 0.3333, 0.4269], ["N", 0.3333, 0.6667, 0.4269], ["N", 0.3333, 0.1667, 0.4269], ["N", 0.5, 0.5, 0.4269], ["N", 0.6667, 0.8333, 0.4269], ["N", 0.5, 0.0, 0.4269], ["N", 0.6667, 0.3333, 0.4269], ["N", 0.8333, 0.6667, 0.4269], ["N", 0.8333, 0.1667, 0.4269], ["Ga", 0.0, 0.5, 0.3843], ["Ga", 0.1667, 0.8333, 0.3843], ["Ga", 0.0, 0.0, 0.3843], ["Ga", 0.1667, 0.3333, 0.3843], ["Ga", 0.3333, 0.6667, 0.3843], ["Ga", 0.3333, 0.1667, 0.3843], ["Ga", 0.5, 0.5, 0.3843], ["Ga", 0.6667, 0.8333, 0.3843], ["Ga", 0.5, 0.0, 0.3843], ["Ga", 0.6667, 0.3333, 0.3843], ["Ga", 0.8333, 0.6667, 0.3843], ["Ga", 0.8333, 0.1667, 0.3843], ["N", 0.1667, 0.6667, 0.3704], ["N", 0.3333, 1.0, 0.3704], ["N", 0.1667, 0.1667, 0.3704], ["N", 0.3333, 0.5, 0.3704], ["N", 0.5, 0.8333, 0.3704], ["N", 0.5, 0.3333, 0.3704], ["N", 0.6667, 0.6667, 0.3704], ["N", 0.8333, 1.0, 0.3704], ["N", 0.6667, 0.1667, 0.3704], ["N", 0.8333, 0.5, 0.3704], ["N", 0.0, 0.8333, 0.3704], ["N", 1.0, 0.3333, 0.3704], ["H", 0.3333, 1.0, 0.3482], ["H", 0.1667, 0.1667, 0.3482], ["H", 0.3333, 0.5, 0.3482], ["H", 0.5, 0.8333, 0.3482], ["H", 0.6667, 0.6667, 0.3482], ["H", 0.6667, 0.1667, 0.3482], ["H", 0.8333, 0.5, 0.3482], ["H", 0.0, 0.8333, 0.3482], ["H", 1.0, 0.3333, 0.3482], ["Ga", 0.0029, 0.5069, 0.9981], ["Ga", 0.1694, 0.8382, 0.9995], ["Ga", 0.0039, 0.0072, 0.9992], ["Ga", 0.1726, 0.3412, 0.9999], ["Ga", 0.3334, 0.6715, 0.9999], ["Ga", 0.3332, 0.1695, 0.0036], ["Ga", 0.5005, 0.5066, 0.9996], ["Ga", 0.6765, 0.8357, 0.9995], ["Ga", 0.5016, 0.006, 0.9982], ["Ga", 0.6689, 0.3382, 0.002], ["Ga", 0.8348, 0.6696, 0.0008], ["Ga", 0.8303, 0.1626, 0.9979], ["N", 0.1669, 0.6684, 0.0143], ["N", 0.3373, 0.003, 0.0146], ["N", 0.1666, 0.1703, 0.015], ["N", 0.3364, 0.508, 0.0147], ["N", 0.5063, 0.8394, 0.0112], ["N", 0.502, 0.3401, 0.0142], ["N", 0.6687, 0.668, 0.015], ["N", 0.8378, 0.0039, 0.0143], ["N", 0.6685, 0.1697, 0.0136], ["N", 0.8372, 0.5031, 0.0142], ["N", 0.0012, 0.8387, 0.013], ["N", 0.9981, 0.335, 0.0111], ["Ga", 0.1665, 0.6664, 0.0563], ["Ga", 0.3341, 0.9996, 0.0566], ["Ga", 0.1657, 0.1668, 0.0569], ["Ga", 0.334, 0.5011, 0.0565], ["Ga", 0.5012, 0.8344, 0.0553], ["Ga", 0.5006, 0.3352, 0.0568], ["Ga", 0.6668, 0.6667, 0.0566], ["Ga", 0.8343, 0.0006, 0.0563], ["Ga", 0.6671, 0.1664, 0.0561], ["Ga", 0.8347, 0.5008, 0.0565], ["Ga", 0.0004, 0.8345, 0.0559], ["Ga", 0.9994, 0.3335, 0.0551], ["N", 0.0, 0.5, 0.0704], ["N", 0.1667, 0.8333, 0.0704], ["N", 0.0, 0.0, 0.0704], ["N", 0.1667, 0.3333, 0.0704], ["N", 0.3333, 0.6667, 0.0704], ["N", 0.3333, 0.1667, 0.0704], ["N", 0.5, 0.5, 0.0704], ["N", 0.6667, 0.8333, 0.0704], ["N", 0.5, 0.0, 0.0704], ["N", 0.6667, 0.3333, 0.0704], ["N", 0.8333, 0.6667, 0.0704], ["N", 0.8333, 0.1667, 0.0704], ["Ga", 0.0, 0.5, 0.113], ["Ga", 0.1667, 0.8333, 0.113], ["Ga", 0.0, 0.0, 0.113], ["Ga", 0.1667, 0.3333, 0.113], ["Ga", 0.3333, 0.6667, 0.113], ["Ga", 0.3333, 0.1667, 0.113], ["Ga", 0.5, 0.5, 0.113], ["Ga", 0.6667, 0.8333, 0.113], ["Ga", 0.5, 0.0, 0.113], ["Ga", 0.6667, 0.3333, 0.113], ["Ga", 0.8333, 0.6667, 0.113], ["Ga", 0.8333, 0.1667, 0.113], ["N", 0.1667, 0.6667, 0.1269], ["N", 0.3333, 1.0, 0.1269], ["N", 0.1667, 0.1667, 0.1269], ["N", 0.3333, 0.5, 0.1269], ["N", 0.5, 0.8333, 0.1269], ["N", 0.5, 0.3333, 0.1269], ["N", 0.6667, 0.6667, 0.1269], ["N", 0.8333, 1.0, 0.1269], ["N", 0.6667, 0.1667, 0.1269], ["N", 0.8333, 0.5, 0.1269], ["N", 0.0, 0.8333, 0.1269], ["N", 1.0, 0.3333, 0.1269], ["Ga", 0.1667, 0.6667, 0.1695], ["Ga", 0.3333, 1.0, 0.1695], ["Ga", 0.1667, 0.1667, 0.1695], ["Ga", 0.3333, 0.5, 0.1695], ["Ga", 0.5, 0.8333, 0.1695], ["Ga", 0.5, 0.3333, 0.1695], ["Ga", 0.6667, 0.6667, 0.1695], ["Ga", 0.8333, 1.0, 0.1695], ["Ga", 0.6667, 0.1667, 0.1695], ["Ga", 0.8333, 0.5, 0.1695], ["Ga", 0.0, 0.8333, 0.1695], ["Ga", 1.0, 0.3333, 0.1695], ["N", 0.0, 0.5, 0.1834], ["N", 0.1667, 0.8333, 0.1834], ["N", 0.0, 0.0, 0.1834], ["N", 0.1667, 0.3333, 0.1834], ["N", 0.3333, 0.6667, 0.1834], ["N", 0.3333, 0.1667, 0.1834], ["N", 0.5, 0.5, 0.1834], ["N", 0.6667, 0.8333, 0.1834], ["N", 0.5, 0.0, 0.1834], ["N", 0.6667, 0.3333, 0.1834], ["N", 0.8333, 0.6667, 0.1834], ["N", 0.8333, 0.1667, 0.1834], ["Ga", 0.0, 0.5, 0.226], ["Ga", 0.1667, 0.8333, 0.226], ["Ga", 0.0, 0.0, 0.226], ["Ga", 0.1667, 0.3333, 0.226], ["Ga", 0.3333, 0.6667, 0.226], ["Ga", 0.3333, 0.1667, 0.226], ["Ga", 0.5, 0.5, 0.226], ["Ga", 0.6667, 0.8333, 0.226], ["Ga", 0.5, 0.0, 0.226], ["Ga", 0.6667, 0.3333, 0.226], ["Ga", 0.8333, 0.6667, 0.226], ["Ga", 0.8333, 0.1667, 0.226], ["N", 0.1667, 0.6667, 0.2399], ["N", 0.3333, 1.0, 0.2399], ["N", 0.1667, 0.1667, 0.2399], ["N", 0.3333, 0.5, 0.2399], ["N", 0.5, 0.8333, 0.2399], ["N", 0.5, 0.3333, 0.2399], ["N", 0.6667, 0.6667, 0.2399], ["N", 0.8333, 1.0, 0.2399], ["N", 0.6667, 0.1667, 0.2399], ["N", 0.8333, 0.5, 0.2399], ["N", 0.0, 0.8333, 0.2399], ["N", 1.0, 0.3333, 0.2399], ["H", 0.3333, 1.0, 0.2621], ["H", 0.1667, 0.1667, 0.2621], ["H", 0.3333, 0.5, 0.2621], ["H", 0.5, 0.8333, 0.2621], ["H", 0.6667, 0.6667, 0.2621], ["H", 0.6667, 0.1667, 0.2621], ["H", 0.8333, 0.5, 0.2621], ["H", 0.0, 0.8333, 0.2621], ["H", 1.0, 0.3333, 0.2621], ["O", 0.6018, 0.9156, 0.7522], ["Ti", 0.2265, 0.9815, 0.765], ["Al", 0.6688, 0.5119, 0.6648], ["O", 0.0934, 0.2554, 0.648], ["Al", 0.1725, 0.6455, 0.6621], ["Al", 0.6873, 0.6699, 0.9386], ["O", 0.308, 0.1888, 0.6493], ["O", 0.0427, 0.8277, 0.7572], ["O", 0.0577, 0.5436, 0.7473], ["Al", 0.3949, 0.5835, 0.9393], ["Ti", 0.2169, 0.3625, 0.8907], ["O", 0.5117, 0.1238, 0.8162], ["O", 0.6239, 0.3312, 0.8679], ["O", 0.3342, 0.6678, 0.6487], ["O", 0.7751, 0.3522, 0.8034], ["O", 0.9858, 0.6391, 0.8062], ["O", 0.1645, 0.6383, 0.6994], ["O", 0.1188, 0.1332, 0.7021], ["O", 0.3582, 0.0317, 0.8582], ["Ti", 0.7808, 0.3299, 0.8824], ["Al", 0.5426, 0.3875, 0.8964], ["O", 0.334, 0.1713, 0.9633], ["Ti", 0.9147, 0.109, 0.8669], ["Al", 0.1504, 0.1412, 0.665], ["O", 0.1826, 0.832, 0.9613], ["O", 0.5063, 0.2133, 0.6989], ["O", 0.6621, 0.5129, 0.7025], ["O", 0.5206, 0.924, 0.9009], ["Ti", 0.9354, 0.4953, 0.7844], ["O", 0.6735, 0.5192, 0.9178], ["Ti", 0.9016, 0.3592, 0.7285], ["O", 0.0225, 0.4006, 0.8023], ["O", 0.9926, 0.0083, 0.8737], ["O", 0.2144, 0.222, 0.9102], ["Al", 0.0264, 0.798, 0.8233], ["O", 0.4376, 0.5917, 0.7516], ["Ti", 0.4578, 0.9353, 0.7362], ["O", 0.6609, 0.336, 0.9607], ["O", 0.7888, 0.0956, 0.9596], ["O", 0.019, 0.2695, 0.8868], ["Al", 0.4747, 0.6508, 0.6688], ["O", 0.1273, 0.7711, 0.6479], ["O", 0.0076, 0.3189, 0.7007], ["Ti", 0.7043, 0.7811, 0.8327], ["Al", 0.4775, 0.2055, 0.8459], ["O", 0.8092, 0.2352, 0.8541], ["O", 0.9851, 0.1854, 0.8278], ["Al", 0.9221, 0.8285, 0.8814], ["O", 0.9995, 0.5385, 0.9569], ["O", 0.9991, 0.753, 0.6998], ["O", 0.904, 0.8343, 0.8077], ["O", 0.3466, 0.7515, 0.7369], ["O", 0.739, 0.1158, 0.7956], ["O", 0.7155, 0.2193, 0.9138], ["O", 0.5138, 0.5528, 0.9605], ["Ti", 0.5982, 0.6018, 0.7291], ["Ti", 0.1099, 0.7409, 0.7256], ["O", 0.0265, 0.0482, 0.9579], ["Ti", 0.5243, 0.7432, 0.7822], ["O", 0.2011, 0.7464, 0.9071], ["O", 0.5941, 0.7305, 0.7007], ["O", 0.2165, 0.3488, 0.9621], ["O", 0.3818, 0.9631, 0.7735], ["Al", 0.9789, 0.311, 0.6633], ["Al", 0.636, 0.1951, 0.7885], ["O", 0.8264, 0.6627, 0.6498], ["O", 0.8397, 0.0199, 0.6963], ["O", 0.1939, 0.9202, 0.8069], ["Al", 0.4889, 0.1922, 0.9469], ["Ti", 0.24, 0.8518, 0.8755], ["O", 0.7107, 0.8661, 0.7928], ["O", 0.7754, 0.995, 0.9092], ["O", 0.4322, 0.436, 0.8794], ["Al", 0.6648, 0.9091, 0.6882], ["O", 0.3411, 0.5375, 0.6949], ["Ti", 0.2634, 0.5551, 0.7263], ["O", 0.2836, 0.3883, 0.7971], ["Al", 0.7706, 0.0225, 0.7689], ["Al", 0.8636, 0.2514, 0.8178], ["O", 0.5679, 0.9941, 0.699], ["Al", 0.863, 0.9559, 0.9384], ["Ti", 0.9755, 0.131, 0.7202], ["O", 0.4666, 0.2273, 0.9125], ["O", 0.2748, 0.7786, 0.8445], ["Ti", 0.619, 0.331, 0.7281], ["O", 0.5476, 0.6225, 0.8093], ["O", 0.431, 0.8031, 0.8025], ["O", 0.7329, 0.9386, 0.854], ["O", 0.2394, 0.4241, 0.8487], ["O", 0.8031, 0.4356, 0.7502], ["O", 0.5163, 0.0499, 0.9574], ["O", 0.8647, 0.1985, 0.7464], ["Al", 0.1737, 0.6907, 0.9436], ["O", 0.2614, 0.9238, 0.7265], ["O", 0.9131, 0.0019, 0.7543], ["Ti", 0.3241, 0.3499, 0.7617], ["O", 0.7345, 0.8278, 0.962], ["O", 0.1956, 0.3691, 0.7412], ["O", 0.617, 0.8276, 0.6522], ["O", 0.6599, 0.3584, 0.6502], ["O", 0.8546, 0.8108, 0.9167], ["O", 0.0583, 0.8117, 0.8624], ["Ti", 0.6567, 0.0541, 0.9301], ["Ti", 0.8112, 0.4897, 0.9398], ["O", 0.7886, 0.7199, 0.857], ["O", 0.2582, 0.1576, 0.7631], ["O", 0.5077, 0.0604, 0.6465], ["O", 0.5802, 0.1818, 0.7522], ["O", 0.8829, 0.4908, 0.9024], ["O", 0.0259, 0.965, 0.6504], ["O", 0.5576, 0.7024, 0.9183], ["O", 0.313, 0.6635, 0.9592], ["O", 0.8109, 0.633, 0.9609], ["O", 0.5339, 0.6956, 0.8579], ["O", 0.5075, 0.4044, 0.7456], ["Al", 0.1976, 0.1952, 0.9471], ["O", 0.5283, 0.5371, 0.6506], ["Ti", 0.6023, 0.8304, 0.8877], ["Ti", 0.6109, 0.174, 0.6749], ["Al", 0.1353, 0.347, 0.818], ["O", 0.0371, 0.4824, 0.6482], ["O", 0.7406, 0.7041, 0.751], ["Ti", 0.3634, 0.9241, 0.8172], ["Ti", 0.4282, 0.4818, 0.84], ["Al", 0.9915, 0.7973, 0.6638], ["O", 0.8087, 0.1981, 0.6502], ["Al", 0.8884, 0.8399, 0.7696], ["O", 0.7642, 0.3146, 0.7017], ["O", 0.4428, 0.3313, 0.8306], ["O", 0.2696, 0.5108, 0.9121]]}, "structure_after_r2scan": {"lattice_angstrom": [[9.567, 5.524, 0.0], [-9.567, 5.524, 0.0], [0.0, 0.0, 45.975]], "sites_fractional": [["Ga", 0.9993, 0.4953, 0.6089], ["Ga", 0.1638, 0.828, 0.6087], ["Ga", 0.9989, 0.9946, 0.6103], ["Ga", 0.1577, 0.3214, 0.6097], ["Ga", 0.3339, 0.6663, 0.6086], ["Ga", 0.3306, 0.166, 0.6119], ["Ga", 0.4971, 0.4977, 0.6108], ["Ga", 0.6604, 0.8339, 0.6128], ["Ga", 0.4971, 0.0029, 0.6098], ["Ga", 0.6629, 0.331, 0.6109], ["Ga", 0.828, 0.6631, 0.6086], ["Ga", 0.8245, 0.1659, 0.6112], ["N", 0.1658, 0.6627, 0.5954], ["N", 0.3273, 0.9975, 0.5966], ["N", 0.1615, 0.1599, 0.5953], ["N", 0.328, 0.4935, 0.5976], ["N", 0.4983, 0.8356, 0.5962], ["N", 0.4976, 0.3329, 0.5966], ["N", 0.6627, 0.6684, 0.5967], ["N", 0.8304, 0.9983, 0.599], ["N", 0.6637, 0.1679, 0.5953], ["N", 0.8327, 0.4978, 0.5966], ["N", 0.9962, 0.8281, 0.5958], ["N", 0.995, 0.3278, 0.5956], ["Ga", 0.1666, 0.6662, 0.5532], ["Ga", 0.3329, 0.0005, 0.5541], ["Ga", 0.1664, 0.1657, 0.5537], ["Ga", 0.3326, 0.4984, 0.5542], ["Ga", 0.5006, 0.8345, 0.5538], ["Ga", 0.4996, 0.333, 0.5543], ["Ga", 0.6658, 0.6674, 0.5541], ["Ga", 0.8328, 0.9999, 0.5549], ["Ga", 0.6667, 0.1674, 0.5536], ["Ga", 0.833, 0.4991, 0.5539], ["Ga", 0.9997, 0.833, 0.5534], ["Ga", 0.9992, 0.3321, 0.5536], ["N", 0.0, 0.5, 0.5399], ["N", 0.1667, 0.8333, 0.5399], ["N", 0.0, 0.0, 0.5399], ["N", 0.1667, 0.3333, 0.5399], ["N", 0.3333, 0.6667, 0.5399], ["N", 0.3333, 0.1667, 0.5399], ["N", 0.5, 0.5, 0.5399], ["N", 0.6667, 0.8333, 0.5399], ["N", 0.5, 0.0, 0.5399], ["N", 0.6667, 0.3333, 0.5399], ["N", 0.8333, 0.6667, 0.5399], ["N", 0.8333, 0.1667, 0.5399], ["Ga", 0.0, 0.5, 0.4973], ["Ga", 0.1667, 0.8333, 0.4973], ["Ga", 0.0, 0.0, 0.4973], ["Ga", 0.1667, 0.3333, 0.4973], ["Ga", 0.3333, 0.6667, 0.4973], ["Ga", 0.3333, 0.1667, 0.4973], ["Ga", 0.5, 0.5, 0.4973], ["Ga", 0.6667, 0.8333, 0.4973], ["Ga", 0.5, 0.0, 0.4973], ["Ga", 0.6667, 0.3333, 0.4973], ["Ga", 0.8333, 0.6667, 0.4973], ["Ga", 0.8333, 0.1667, 0.4973], ["N", 0.1667, 0.6667, 0.4834], ["N", 0.3333, 1.0, 0.4834], ["N", 0.1667, 0.1667, 0.4834], ["N", 0.3333, 0.5, 0.4834], ["N", 0.5, 0.8333, 0.4834], ["N", 0.5, 0.3333, 0.4834], ["N", 0.6667, 0.6667, 0.4834], ["N", 0.8333, 1.0, 0.4834], ["N", 0.6667, 0.1667, 0.4834], ["N", 0.8333, 0.5, 0.4834], ["N", 0.0, 0.8333, 0.4834], ["N", 1.0, 0.3333, 0.4834], ["Ga", 0.1667, 0.6667, 0.4408], ["Ga", 0.3333, 1.0, 0.4408], ["Ga", 0.1667, 0.1667, 0.4408], ["Ga", 0.3333, 0.5, 0.4408], ["Ga", 0.5, 0.8333, 0.4408], ["Ga", 0.5, 0.3333, 0.4408], ["Ga", 0.6667, 0.6667, 0.4408], ["Ga", 0.8333, 1.0, 0.4408], ["Ga", 0.6667, 0.1667, 0.4408], ["Ga", 0.8333, 0.5, 0.4408], ["Ga", 0.0, 0.8333, 0.4408], ["Ga", 1.0, 0.3333, 0.4408], ["N", 0.0, 0.5, 0.4269], ["N", 0.1667, 0.8333, 0.4269], ["N", 0.0, 0.0, 0.4269], ["N", 0.1667, 0.3333, 0.4269], ["N", 0.3333, 0.6667, 0.4269], ["N", 0.3333, 0.1667, 0.4269], ["N", 0.5, 0.5, 0.4269], ["N", 0.6667, 0.8333, 0.4269], ["N", 0.5, 0.0, 0.4269], ["N", 0.6667, 0.3333, 0.4269], ["N", 0.8333, 0.6667, 0.4269], ["N", 0.8333, 0.1667, 0.4269], ["Ga", 0.0, 0.5, 0.3843], ["Ga", 0.1667, 0.8333, 0.3843], ["Ga", 0.0, 0.0, 0.3843], ["Ga", 0.1667, 0.3333, 0.3843], ["Ga", 0.3333, 0.6667, 0.3843], ["Ga", 0.3333, 0.1667, 0.3843], ["Ga", 0.5, 0.5, 0.3843], ["Ga", 0.6667, 0.8333, 0.3843], ["Ga", 0.5, 0.0, 0.3843], ["Ga", 0.6667, 0.3333, 0.3843], ["Ga", 0.8333, 0.6667, 0.3843], ["Ga", 0.8333, 0.1667, 0.3843], ["N", 0.1667, 0.6667, 0.3704], ["N", 0.3333, 1.0, 0.3704], ["N", 0.1667, 0.1667, 0.3704], ["N", 0.3333, 0.5, 0.3704], ["N", 0.5, 0.8333, 0.3704], ["N", 0.5, 0.3333, 0.3704], ["N", 0.6667, 0.6667, 0.3704], ["N", 0.8333, 1.0, 0.3704], ["N", 0.6667, 0.1667, 0.3704], ["N", 0.8333, 0.5, 0.3704], ["N", 0.0, 0.8333, 0.3704], ["N", 1.0, 0.3333, 0.3704], ["H", 0.3333, 1.0, 0.3482], ["H", 0.1667, 0.1667, 0.3482], ["H", 0.3333, 0.5, 0.3482], ["H", 0.5, 0.8333, 0.3482], ["H", 0.6667, 0.6667, 0.3482], ["H", 0.6667, 0.1667, 0.3482], ["H", 0.8333, 0.5, 0.3482], ["H", 0.0, 0.8333, 0.3482], ["H", 1.0, 0.3333, 0.3482], ["Ga", 0.0043, 0.5058, 0.9984], ["Ga", 0.1705, 0.8368, 0.9995], ["Ga", 0.0056, 0.0063, 0.9996], ["Ga", 0.1734, 0.3392, 0.0001], ["Ga", 0.3347, 0.6701, 0.0001], ["Ga", 0.3347, 0.1685, 0.0036], ["Ga", 0.5014, 0.5058, 0.9996], ["Ga", 0.6773, 0.8342, 0.9999], ["Ga", 0.5029, 0.0052, 0.9984], ["Ga", 0.671, 0.3378, 0.0022], ["Ga", 0.8359, 0.6687, 0.0012], ["Ga", 0.8312, 0.1599, 0.9976], ["N", 0.1685, 0.6676, 0.0144], ["N", 0.3385, 0.0019, 0.0146], ["N", 0.1684, 0.1692, 0.0153], ["N", 0.3374, 0.5069, 0.0148], ["N", 0.5073, 0.8388, 0.0114], ["N", 0.5036, 0.3394, 0.0142], ["N", 0.6696, 0.6667, 0.0151], ["N", 0.8391, 0.0026, 0.0144], ["N", 0.6703, 0.1686, 0.0134], ["N", 0.8388, 0.5025, 0.0144], ["N", 0.0028, 0.8377, 0.0131], ["N", 0.9988, 0.3334, 0.011], ["Ga", 0.1666, 0.6663, 0.0563], ["Ga", 0.3341, 0.9994, 0.0566], ["Ga", 0.166, 0.1667, 0.057], ["Ga", 0.3341, 0.501, 0.0565], ["Ga", 0.5012, 0.8343, 0.0554], ["Ga", 0.5007, 0.3352, 0.0567], ["Ga", 0.6667, 0.6665, 0.0567], ["Ga", 0.8344, 0.0006, 0.0563], ["Ga", 0.6673, 0.1662, 0.056], ["Ga", 0.8348, 0.5007, 0.0566], ["Ga", 0.0006, 0.8345, 0.0559], ["Ga", 0.9992, 0.3332, 0.055], ["N", 0.0, 0.5, 0.0704], ["N", 0.1667, 0.8333, 0.0704], ["N", 0.0, 0.0, 0.0704], ["N", 0.1667, 0.3333, 0.0704], ["N", 0.3333, 0.6667, 0.0704], ["N", 0.3333, 0.1667, 0.0704], ["N", 0.5, 0.5, 0.0704], ["N", 0.6667, 0.8333, 0.0704], ["N", 0.5, 0.0, 0.0704], ["N", 0.6667, 0.3333, 0.0704], ["N", 0.8333, 0.6667, 0.0704], ["N", 0.8333, 0.1667, 0.0704], ["Ga", 0.0, 0.5, 0.113], ["Ga", 0.1667, 0.8333, 0.113], ["Ga", 0.0, 0.0, 0.113], ["Ga", 0.1667, 0.3333, 0.113], ["Ga", 0.3333, 0.6667, 0.113], ["Ga", 0.3333, 0.1667, 0.113], ["Ga", 0.5, 0.5, 0.113], ["Ga", 0.6667, 0.8333, 0.113], ["Ga", 0.5, 0.0, 0.113], ["Ga", 0.6667, 0.3333, 0.113], ["Ga", 0.8333, 0.6667, 0.113], ["Ga", 0.8333, 0.1667, 0.113], ["N", 0.1667, 0.6667, 0.1269], ["N", 0.3333, 1.0, 0.1269], ["N", 0.1667, 0.1667, 0.1269], ["N", 0.3333, 0.5, 0.1269], ["N", 0.5, 0.8333, 0.1269], ["N", 0.5, 0.3333, 0.1269], ["N", 0.6667, 0.6667, 0.1269], ["N", 0.8333, 1.0, 0.1269], ["N", 0.6667, 0.1667, 0.1269], ["N", 0.8333, 0.5, 0.1269], ["N", 0.0, 0.8333, 0.1269], ["N", 1.0, 0.3333, 0.1269], ["Ga", 0.1667, 0.6667, 0.1695], ["Ga", 0.3333, 1.0, 0.1695], ["Ga", 0.1667, 0.1667, 0.1695], ["Ga", 0.3333, 0.5, 0.1695], ["Ga", 0.5, 0.8333, 0.1695], ["Ga", 0.5, 0.3333, 0.1695], ["Ga", 0.6667, 0.6667, 0.1695], ["Ga", 0.8333, 1.0, 0.1695], ["Ga", 0.6667, 0.1667, 0.1695], ["Ga", 0.8333, 0.5, 0.1695], ["Ga", 0.0, 0.8333, 0.1695], ["Ga", 1.0, 0.3333, 0.1695], ["N", 0.0, 0.5, 0.1834], ["N", 0.1667, 0.8333, 0.1834], ["N", 0.0, 0.0, 0.1834], ["N", 0.1667, 0.3333, 0.1834], ["N", 0.3333, 0.6667, 0.1834], ["N", 0.3333, 0.1667, 0.1834], ["N", 0.5, 0.5, 0.1834], ["N", 0.6667, 0.8333, 0.1834], ["N", 0.5, 0.0, 0.1834], ["N", 0.6667, 0.3333, 0.1834], ["N", 0.8333, 0.6667, 0.1834], ["N", 0.8333, 0.1667, 0.1834], ["Ga", 0.0, 0.5, 0.226], ["Ga", 0.1667, 0.8333, 0.226], ["Ga", 0.0, 0.0, 0.226], ["Ga", 0.1667, 0.3333, 0.226], ["Ga", 0.3333, 0.6667, 0.226], ["Ga", 0.3333, 0.1667, 0.226], ["Ga", 0.5, 0.5, 0.226], ["Ga", 0.6667, 0.8333, 0.226], ["Ga", 0.5, 0.0, 0.226], ["Ga", 0.6667, 0.3333, 0.226], ["Ga", 0.8333, 0.6667, 0.226], ["Ga", 0.8333, 0.1667, 0.226], ["N", 0.1667, 0.6667, 0.2399], ["N", 0.3333, 1.0, 0.2399], ["N", 0.1667, 0.1667, 0.2399], ["N", 0.3333, 0.5, 0.2399], ["N", 0.5, 0.8333, 0.2399], ["N", 0.5, 0.3333, 0.2399], ["N", 0.6667, 0.6667, 0.2399], ["N", 0.8333, 1.0, 0.2399], ["N", 0.6667, 0.1667, 0.2399], ["N", 0.8333, 0.5, 0.2399], ["N", 0.0, 0.8333, 0.2399], ["N", 1.0, 0.3333, 0.2399], ["H", 0.3333, 1.0, 0.2621], ["H", 0.1667, 0.1667, 0.2621], ["H", 0.3333, 0.5, 0.2621], ["H", 0.5, 0.8333, 0.2621], ["H", 0.6667, 0.6667, 0.2621], ["H", 0.6667, 0.1667, 0.2621], ["H", 0.8333, 0.5, 0.2621], ["H", 0.0, 0.8333, 0.2621], ["H", 1.0, 0.3333, 0.2621], ["O", 0.6078, 0.9219, 0.753], ["Ti", 0.2261, 0.9816, 0.7663], ["Al", 0.6698, 0.513, 0.6652], ["O", 0.0978, 0.26, 0.6484], ["Al", 0.1738, 0.6491, 0.663], ["Al", 0.6929, 0.6722, 0.9387], ["O", 0.3093, 0.1881, 0.6496], ["O", 0.0408, 0.8302, 0.7584], ["O", 0.0592, 0.5436, 0.7481], ["Al", 0.4011, 0.5865, 0.939], ["Ti", 0.2229, 0.362, 0.891], ["O", 0.5178, 0.1269, 0.8162], ["O", 0.6285, 0.3316, 0.8682], ["O", 0.335, 0.6705, 0.6493], ["O", 0.7825, 0.3558, 0.8043], ["O", 0.9981, 0.6419, 0.8072], ["O", 0.1642, 0.6449, 0.7004], ["O", 0.1239, 0.1392, 0.7024], ["O", 0.3661, 0.0311, 0.8586], ["Ti", 0.7845, 0.3285, 0.8826], ["Al", 0.5492, 0.391, 0.8964], ["O", 0.3372, 0.1692, 0.9634], ["Ti", 0.9209, 0.1104, 0.8669], ["Al", 0.1523, 0.1438, 0.6652], ["O", 0.1836, 0.8296, 0.9612], ["O", 0.5065, 0.2099, 0.6998], ["O", 0.6631, 0.5121, 0.7028], ["O", 0.5256, 0.9224, 0.9009], ["Ti", 0.9428, 0.4976, 0.7851], ["O", 0.6801, 0.5223, 0.9179], ["Ti", 0.9057, 0.3636, 0.7286], ["O", 0.0298, 0.4034, 0.8029], ["O", 0.9975, 0.0089, 0.8743], ["O", 0.2192, 0.2206, 0.9103], ["Al", 0.0351, 0.7997, 0.824], ["O", 0.4443, 0.5958, 0.7524], ["Ti", 0.4633, 0.9397, 0.7368], ["O", 0.6653, 0.337, 0.961], ["O", 0.7935, 0.0899, 0.9591], ["O", 0.0253, 0.2691, 0.887], ["Al", 0.4768, 0.6537, 0.6691], ["O", 0.1281, 0.7739, 0.6485], ["O", 0.011, 0.322, 0.7009], ["Ti", 0.7144, 0.7823, 0.8327], ["Al", 0.4826, 0.206, 0.8461], ["O", 0.815, 0.2332, 0.8545], ["O", 0.9937, 0.1886, 0.8279], ["Al", 0.9263, 0.83, 0.8825], ["O", 0.0024, 0.5382, 0.9572], ["O", 0.9963, 0.7627, 0.7002], ["O", 0.9065, 0.8298, 0.8095], ["O", 0.3567, 0.7555, 0.7373], ["O", 0.746, 0.1194, 0.7961], ["O", 0.7153, 0.2171, 0.9139], ["O", 0.5166, 0.553, 0.9606], ["Ti", 0.6005, 0.6039, 0.7293], ["Ti", 0.1044, 0.747, 0.726], ["O", 0.0292, 0.0474, 0.9585], ["Ti", 0.5347, 0.7482, 0.7823], ["O", 0.2079, 0.7465, 0.9069], ["O", 0.5973, 0.7336, 0.701], ["O", 0.2179, 0.3445, 0.9625], ["O", 0.3807, 0.9586, 0.7741], ["Al", 0.9824, 0.314, 0.6636], ["Al", 0.6439, 0.1998, 0.7888], ["O", 0.8272, 0.6637, 0.65], ["O", 0.8426, 0.0219, 0.6968], ["O", 0.1991, 0.9272, 0.8077], ["Al", 0.4935, 0.1933, 0.9468], ["Ti", 0.2442, 0.851, 0.8752], ["O", 0.7261, 0.8703, 0.7917], ["O", 0.7792, 0.9959, 0.9091], ["O", 0.4386, 0.44, 0.8799], ["Al", 0.668, 0.9112, 0.6882], ["O", 0.3438, 0.5429, 0.6954], ["Ti", 0.2666, 0.5614, 0.7268], ["O", 0.2919, 0.3933, 0.7975], ["Al", 0.7778, 0.0298, 0.7688], ["Al", 0.8713, 0.2542, 0.8183], ["O", 0.5735, 0.9973, 0.6996], ["Al", 0.863, 0.9605, 0.9396], ["Ti", 0.9792, 0.1341, 0.7203], ["O", 0.4718, 0.2321, 0.9128], ["O", 0.2736, 0.7782, 0.8434], ["Ti", 0.622, 0.3322, 0.7286], ["O", 0.5586, 0.6279, 0.8094], ["O", 0.4503, 0.814, 0.8039], ["O", 0.7387, 0.9384, 0.8538], ["O", 0.2463, 0.4267, 0.8491], ["O", 0.8042, 0.4342, 0.7508], ["O", 0.5211, 0.0508, 0.9575], ["O", 0.8705, 0.2037, 0.7466], ["Al", 0.1769, 0.6897, 0.9435], ["O", 0.2598, 0.9219, 0.7275], ["O", 0.9209, 0.009, 0.7549], ["Ti", 0.3289, 0.3524, 0.762], ["O", 0.7353, 0.8265, 0.9625], ["O", 0.2024, 0.3763, 0.7419], ["O", 0.619, 0.8293, 0.6524], ["O", 0.6603, 0.3595, 0.6506], ["O", 0.8588, 0.8143, 0.9178], ["O", 0.0618, 0.8125, 0.8632], ["Ti", 0.6566, 0.0501, 0.9294], ["Ti", 0.8152, 0.4911, 0.94], ["O", 0.7887, 0.7196, 0.8592], ["O", 0.2615, 0.1593, 0.7641], ["O", 0.509, 0.0592, 0.6473], ["O", 0.5819, 0.1814, 0.753], ["O", 0.8864, 0.4878, 0.9029], ["O", 0.026, 0.9681, 0.6507], ["O", 0.5624, 0.7026, 0.9181], ["O", 0.3168, 0.6638, 0.9593], ["O", 0.8132, 0.6327, 0.9615], ["O", 0.5369, 0.6964, 0.8577], ["O", 0.5122, 0.407, 0.7461], ["Al", 0.2004, 0.1929, 0.9472], ["O", 0.5294, 0.5387, 0.6511], ["Ti", 0.6085, 0.8287, 0.8871], ["Ti", 0.6122, 0.1757, 0.6754], ["Al", 0.1433, 0.3501, 0.8182], ["O", 0.0389, 0.4859, 0.6489], ["O", 0.7417, 0.7066, 0.7515], ["Ti", 0.371, 0.9274, 0.8172], ["Ti", 0.4352, 0.4848, 0.8402], ["Al", 0.9917, 0.8004, 0.6638], ["O", 0.8127, 0.2008, 0.6505], ["Al", 0.8837, 0.8441, 0.7716], ["O", 0.7645, 0.3166, 0.7022], ["O", 0.4476, 0.3323, 0.8313], ["O", 0.2716, 0.5082, 0.9128]]}, "definitions": "The barrier for holes is the channel's valence edge less the insulator's, and that for electrons is the insulator's conduction edge less the channel's. By our own rule, the glass's valence edge passes over one filled level for every 20 anions, which in oxides usually puts it 0.2 to 0.7 eV under the highest, and with nitrogen can put it further. Its conduction edge passes over up to as many empty levels that are spread over fewer than ten atoms.", "run_times": ["r²SCAN and HSE06 on the channel's crystal (4 atoms): 11 s on 16 vCPUs (Intel Xeon).", "melt, quench and vibrations of the glass with PET-MAD, 6 runs (110 atoms): 818 to 1,363 s each on 4 vCPUs (Intel Xeon).", "r²SCAN relaxation of the glass in the DFT code, 6 runs (110 atoms): 114 to 442 s each on 16 vCPUs (AMD EPYC, Intel Xeon).", "levels of the glass in the DFT code, once with HSE06 and twice with dielectric-dependent PBE0, 6 runs (110 atoms): 258 to 387 s each on 16 vCPUs (AMD EPYC, Intel Xeon).", "melt and quench of the insulator on the channel with PET-MAD, 10 runs (298 atoms): 894 to 2,779 s each on 16 vCPUs (AMD EPYC, Intel Xeon).", "r²SCAN relaxation of the stack in the DFT code, 10 runs (388 atoms): 297 to 1,218 s each on 16 vCPUs (AMD EPYC, Intel Xeon)."]}